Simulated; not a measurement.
{"formula": "Nb4Pd", "space_group": "C2/m", "property": "electric field gradients and quadrupole couplings", "method": {"name": "r²SCAN", "program": "our DFT code", "known_error": "In our tests on 74 crystals, 83 quadrupole couplings of various elements lay typically 10% from the measured ones, and within 25% four times in five, though small ones can be far off."}, "notes": ["The gradients are for atoms at rest. Vzz is the tensor's principal value of largest size. A coupling is the size of eQVzz/h, for the isotope's tabulated quadrupole moment Q (Stone, IAEA, INDC(NDS)-0833, 2021). A site's number counts its element's sites in the structure's order.", "The gradient at Pd is what is left of large parts that cancel. In our repeats of gradients over 0.3 × 10²¹ V/m² that passed our other checks, our DFT code's and VASP's sizes differed by over a quarter at 3 of 36 sites of Pd and 12 of 55 of Pt."], "caution": "Some of these results are doubtful; see the notes after them.", "structure": {"cell": {"a": 13.386, "b": 4.718, "c": 2.755, "beta": 96.92}, "sites": [["Nb", "4i", 0.2033, 0, 0.8128], ["Nb", "4i", 0.4017, 0, 0.5791], ["Pd", "2a", 0, 0, 0]], "relaxed_in": "r²SCAN", "starting_structure": "a calculated one from the Alexandria database"}, "values": {"sites": {"Nb1": {"Vzz_1e21_V_per_m2": 6.34, "asymmetry": 0.39, "Vzz_axis": "at 34° to its shortest bond (to Nb)", "isotope": "93Nb", "quadrupole_coupling_size_MHz": 49.1, "highest_NQR_line_MHz": 8.08}, "Nb2": {"Vzz_1e21_V_per_m2": 5.94, "asymmetry": 0.84, "Vzz_axis": "at 45° to its shortest bond (to Nb)", "isotope": "93Nb", "quadrupole_coupling_size_MHz": 46.0, "highest_NQR_line_MHz": 7.2}, "Pd": {"Vzz_1e21_V_per_m2": -3.71, "asymmetry": 0.47, "isotope": "105Pd", "quadrupole_coupling_size_MHz": 59.1, "highest_NQR_line_MHz": 17.1}}}, "ground_state": {"method": "r²SCAN", "program": "our DFT code", "energy_above_hull_meV_per_atom": 70, "magnetic_order": "none"}, "notes_on_the_results": {"notes": ["By Löwdin's projections, Nb1's d orbitals hold 4.33 electrons, and dxy + dx²−y² − (dxz + dyz)/2 − dz² is −0.07, with z along the axis of Vzz; Nb2's d orbitals hold 4.34 electrons, and dxy + dx²−y² − (dxz + dyz)/2 − dz² is −0.18, with z along the axis of Vzz. These counts move charge from anions to cations, so they compare only between sites with like neighbours, and to about 0.03 electron. A positive imbalance makes Vzz more positive, but uneven p orbitals, which aren't counted, often outweigh it.", "At Pd, a coarser mesh of k-points may change the gradient by up to a quarter, or by 0.04 × 10²¹ V/m² where it is small.", "Where the asymmetry is near 1, Vzz's sign and axis say little.", "The remaining notes are on the crystal's structure and ground state.", "Another structure of this formula, one from the Materials Project in space group Fmmm, lies 45 meV per atom below the crystal."]}, "run_times": {"this_property": ["Our DFT code, r²SCAN single point with electric field gradients, 2 runs (5 atoms): 13 s (2,304 k-points) and 16 s (4,752 k-points) on 16 vCPUs.", "Our DFT code, r²SCAN single point (5 atoms, 1,080 k-points): 17 s on 4 vCPUs (AMD EPYC).", "Together these used 8.9 vCPU-minutes."]}}